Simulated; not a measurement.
{"material": "Cu in Ag", "family": "solutes and stacking faults in silver and gold", "design": {"metal": "Ag", "solute": "Cu"}, "subject": "A solute's effect on the intrinsic stacking fault of an fcc metal", "method": "The DFT code: r²SCAN with PAW at 420 eV and Gaussian smearing of 0.2 eV, extrapolated to none. Periodic stacks of six close-packed layers of four atoms, with and without an intrinsic fault, have their atoms relaxed in a fixed cell, on a mesh of 15×15×5 k-points, or 17×17×6 in Cu. A solute's volume comes from the stress in a cube of 108 atoms, which the learned potential PET-OMat relaxes first. It has 6×6×6 k-points, or 3×3×3 where a solute off centre leaves too little symmetry, which moved three solutes' volumes by 0.3 to 0.8 Å³. Solutes from Ti to Co, Nb to Ru and Ta to Os are given a starting spin. If PET-OMat finds that a rattle lowers any stack with the solute, all four start from its rattled minima. Those stacks, and the ones with spin in Ag or Au, have 11×11×4 k-points, or 13×13×5 in Cu.", "check_against_measurements": {"summary": "Six pure metals' faults were compared with the medians of electron microscopy's values (among them Cockayne 1971, Stobbs 1971, Jenkins 1972, Carter 1977, Mills 1989 and Balk 2001), and the ratio between two of them was about 30% off. Five solutes' slopes were 1.6 mJ/m² off for each at.%, against 2.7 for predicting no change: Sn in Ag (Ruff 1967), and in Cu, where ours were all steeper, Al (Carter 1977 and others), Mn (Phil. Mag. A 56, 161, 1987), Zn (Howie 1961) and Ge (J. Phys. Soc. Japan 18 Suppl. II, 118, 1963), the last two being single alloys of 8 to 10 at.% that we set against other studies' pure Cu. A sixth, Mg in Al (Kritzinger 1967), whose measured change is within its own error, was missed by 36. Those slopes took the pure metal as the zero. After tests in thicker stacks the third layer replaced it, and the same five are then 0.95 mJ/m² off, which is no fresh test. Differences between solutes were tested only within Cu, while nothing checks a solute in Au or the added volume.", "properties": {"slope of the stacking-fault energy": {"bar": "missed, with an error of 1.6 mJ/m² on five solutes in Cu and Ag, which is just at the bar and beats the 2.7 of predicting no change, though counting an imprecise measurement in Al would make both about 15, and the slope's zero has since been changed", "least_change_taken_as_resolved": "2.4 mJ/m² per at.%"}}}, "limits": "All is at 0 K. The solute takes the place of a metal atom and lies at random, so it doesn't gather at the fault, and whether it would dissolve or precipitate isn't tested. Each solute has six images of itself two bond lengths away in its layer, with their spins parallel. The third layer is the slope's zero, which leaves out whatever the solute does from afar, as by swelling the lattice. For six solutes in Cu, five of them picked since their third layer lay far from the pure metal's value, stacks of twelve layers gave slopes within 1.0 mJ/m² of these with their own farthest layer as the zero, and within 2.6 with the pure metal as the zero. All four slopes that were checked in Cu were 0.4 to 1.2 mJ/m² too negative, so the sign of a slope smaller than that is unsure. A solute with spin starts from one state in each cell, and no lower one is sought. In the DFT code, another start lowered the unrelaxed stack with the solute beside the fault by 0.04 to 0.06 eV for Ti in Ag, by 0.02 for V in Au, and by under 0.01 for six other pairs. There 0.01 eV is 0.4 mJ/m² in the slope, so the sign of Ti's in Ag is unsure.", "values": [{"property": "volume that one dissolved atom adds", "value": -5.383, "unit": "Å³"}, {"property": "stacking-fault energy of the pure metal", "value": 18.212, "unit": "mJ/m²"}, {"property": "slope of the stacking-fault energy", "value": 0.536, "unit": "mJ/m² per at.%"}], "report": "Ag is fcc here, with a = 4.105 Å and a bulk modulus of 102 GPa.\nIn the grain, Cu (in place of one Ag, 12 neighbours at 2.86 Å and the next at 4.11) changes the volume by -5.38 Å³, or -31% of one Ag atom's. The learned potential PET-OMat relaxed that cell, and r²SCAN's forces on it were too small to ask for a further step.\nAt 0 K, the intrinsic stacking fault of pure Ag costs 18.2 mJ/m². With Cu as a quarter of the first, second or third layer from the fault, it costs 21.4, 19.1 or 16.9. In so thin a stack the solute's images can shift all three alike, so the third is taken as the zero. A random solution has the first two's differences from it on both sides of the fault, so each at.% changes the fault's energy by +0.54 mJ/m².", "cells": [{"cell": "clean grain", "dft_version": "0.2.0", "k_mesh": [6, 6, 6], "energy_eV": -821225.5032094361, "stress_GPa": [[0.0319, -0.0, 0.0], [-0.0, 0.0319, -0.0], [0.0, -0.0, 0.0319]], "total_site_moment_bohr_magnetons": 0.0, "start_made_by": "the ideal lattice", "start_angstrom": {"symbols": ["Ag", "Ag", "Ag", "Ag", "Ag", "Ag", "Ag", "Ag", "Ag", "Ag", "Ag", "Ag", "Ag", "Ag", "Ag", "Ag", "Ag", "Ag", "Ag", "Ag", "Ag", "Ag", "Ag", "Ag", "Ag", "Ag", "Ag", "Ag", "Ag", "Ag", "Ag", "Ag", "Ag", "Ag", "Ag", "Ag", "Ag", "Ag", "Ag", "Ag", "Ag", "Ag", "Ag", "Ag", "Ag", "Ag", "Ag", "Ag", "Ag", "Ag", "Ag", "Ag", "Ag", "Ag", "Ag", "Ag", "Ag", "Ag", "Ag", "Ag", "Ag", "Ag", "Ag", "Ag", "Ag", "Ag", "Ag", "Ag", "Ag", "Ag", "Ag", "Ag", "Ag", "Ag", "Ag", "Ag", "Ag", "Ag", "Ag", "Ag", "Ag", "Ag", "Ag", "Ag", "Ag", "Ag", "Ag", "Ag", "Ag", "Ag", "Ag", "Ag", "Ag", "Ag", "Ag", "Ag", "Ag", "Ag", "Ag", "Ag", "Ag", "Ag", "Ag", "Ag", "Ag", "Ag", "Ag", "Ag"], "cell": [[12.3144, 0.0, 0.0], [0.0, 12.3144, 0.0], [0.0, 0.0, 12.3144]], "positions": [[0.0, 0.0, 0.0], [0.0, 2.0524, 2.0524], [2.0524, 0.0, 2.0524], [2.0524, 2.0524, 0.0], [0.0, 0.0, 4.1048], [0.0, 2.0524, 6.1572], [2.0524, 0.0, 6.1572], [2.0524, 2.0524, 4.1048], [0.0, 0.0, 8.2096], [0.0, 2.0524, 10.262], [2.0524, 0.0, 10.262], [2.0524, 2.0524, 8.2096], [0.0, 4.1048, 0.0], [0.0, 6.1572, 2.0524], [2.0524, 4.1048, 2.0524], [2.0524, 6.1572, 0.0], [0.0, 4.1048, 4.1048], [0.0, 6.1572, 6.1572], [2.0524, 4.1048, 6.1572], [2.0524, 6.1572, 4.1048], [0.0, 4.1048, 8.2096], [0.0, 6.1572, 10.262], [2.0524, 4.1048, 10.262], [2.0524, 6.1572, 8.2096], [0.0, 8.2096, 0.0], [0.0, 10.262, 2.0524], [2.0524, 8.2096, 2.0524], [2.0524, 10.262, 0.0], [0.0, 8.2096, 4.1048], [0.0, 10.262, 6.1572], [2.0524, 8.2096, 6.1572], [2.0524, 10.262, 4.1048], [0.0, 8.2096, 8.2096], [0.0, 10.262, 10.262], [2.0524, 8.2096, 10.262], [2.0524, 10.262, 8.2096], [4.1048, 0.0, 0.0], [4.1048, 2.0524, 2.0524], [6.1572, 0.0, 2.0524], [6.1572, 2.0524, 0.0], [4.1048, 0.0, 4.1048], [4.1048, 2.0524, 6.1572], [6.1572, 0.0, 6.1572], [6.1572, 2.0524, 4.1048], [4.1048, 0.0, 8.2096], [4.1048, 2.0524, 10.262], [6.1572, 0.0, 10.262], [6.1572, 2.0524, 8.2096], [4.1048, 4.1048, 0.0], [4.1048, 6.1572, 2.0524], [6.1572, 4.1048, 2.0524], [6.1572, 6.1572, 0.0], [4.1048, 4.1048, 4.1048], [4.1048, 6.1572, 6.1572], [6.1572, 4.1048, 6.1572], [6.1572, 6.1572, 4.1048], [4.1048, 4.1048, 8.2096], [4.1048, 6.1572, 10.262], [6.1572, 4.1048, 10.262], [6.1572, 6.1572, 8.2096], [4.1048, 8.2096, 0.0], [4.1048, 10.262, 2.0524], [6.1572, 8.2096, 2.0524], [6.1572, 10.262, 0.0], [4.1048, 8.2096, 4.1048], [4.1048, 10.262, 6.1572], [6.1572, 8.2096, 6.1572], [6.1572, 10.262, 4.1048], [4.1048, 8.2096, 8.2096], [4.1048, 10.262, 10.262], [6.1572, 8.2096, 10.262], [6.1572, 10.262, 8.2096], [8.2096, 0.0, 0.0], [8.2096, 2.0524, 2.0524], [10.262, 0.0, 2.0524], [10.262, 2.0524, 0.0], [8.2096, 0.0, 4.1048], [8.2096, 2.0524, 6.1572], [10.262, 0.0, 6.1572], [10.262, 2.0524, 4.1048], [8.2096, 0.0, 8.2096], [8.2096, 2.0524, 10.262], [10.262, 0.0, 10.262], [10.262, 2.0524, 8.2096], [8.2096, 4.1048, 0.0], [8.2096, 6.1572, 2.0524], [10.262, 4.1048, 2.0524], [10.262, 6.1572, 0.0], [8.2096, 4.1048, 4.1048], [8.2096, 6.1572, 6.1572], [10.262, 4.1048, 6.1572], [10.262, 6.1572, 4.1048], [8.2096, 4.1048, 8.2096], [8.2096, 6.1572, 10.262], [10.262, 4.1048, 10.262], [10.262, 6.1572, 8.2096], [8.2096, 8.2096, 0.0], [8.2096, 10.262, 2.0524], [10.262, 8.2096, 2.0524], [10.262, 10.262, 0.0], [8.2096, 8.2096, 4.1048], [8.2096, 10.262, 6.1572], [10.262, 8.2096, 6.1572], [10.262, 10.262, 4.1048], [8.2096, 8.2096, 8.2096], [8.2096, 10.262, 10.262], [10.262, 8.2096, 10.262], [10.262, 10.262, 8.2096]]}, "relaxed_by_dft_angstrom": {"symbols": ["Ag", "Ag", "Ag", "Ag", "Ag", "Ag", "Ag", "Ag", "Ag", "Ag", "Ag", "Ag", "Ag", "Ag", "Ag", "Ag", "Ag", "Ag", "Ag", "Ag", "Ag", "Ag", "Ag", "Ag", "Ag", "Ag", "Ag", "Ag", "Ag", "Ag", "Ag", "Ag", "Ag", "Ag", "Ag", "Ag", "Ag", "Ag", "Ag", "Ag", "Ag", "Ag", "Ag", "Ag", "Ag", "Ag", "Ag", "Ag", "Ag", "Ag", "Ag", "Ag", "Ag", "Ag", "Ag", "Ag", "Ag", "Ag", "Ag", "Ag", "Ag", "Ag", "Ag", "Ag", "Ag", "Ag", "Ag", "Ag", "Ag", "Ag", "Ag", "Ag", "Ag", "Ag", "Ag", "Ag", "Ag", "Ag", "Ag", "Ag", "Ag", "Ag", "Ag", "Ag", "Ag", "Ag", "Ag", "Ag", "Ag", "Ag", "Ag", "Ag", "Ag", "Ag", "Ag", "Ag", "Ag", "Ag", "Ag", "Ag", "Ag", "Ag", "Ag", "Ag", "Ag", "Ag", "Ag", "Ag"], "cell": [[12.3144, 0.0, 0.0], [0.0, 12.3144, 0.0], [0.0, 0.0, 12.3144]], "positions": [[0.0, 0.0, 0.0], [0.0, 2.0524, 2.0524], [2.0524, 0.0, 2.0524], [2.0524, 2.0524, 0.0], [0.0, 0.0, 4.1048], [0.0, 2.0524, 6.1572], [2.0524, 0.0, 6.1572], [2.0524, 2.0524, 4.1048], [0.0, 0.0, 8.2096], [0.0, 2.0524, 10.262], [2.0524, 0.0, 10.262], [2.0524, 2.0524, 8.2096], [0.0, 4.1048, 0.0], [0.0, 6.1572, 2.0524], [2.0524, 4.1048, 2.0524], [2.0524, 6.1572, 0.0], [0.0, 4.1048, 4.1048], [0.0, 6.1572, 6.1572], [2.0524, 4.1048, 6.1572], [2.0524, 6.1572, 4.1048], [0.0, 4.1048, 8.2096], [0.0, 6.1572, 10.262], [2.0524, 4.1048, 10.262], [2.0524, 6.1572, 8.2096], [0.0, 8.2096, 0.0], [0.0, 10.262, 2.0524], [2.0524, 8.2096, 2.0524], [2.0524, 10.262, 0.0], [0.0, 8.2096, 4.1048], [0.0, 10.262, 6.1572], [2.0524, 8.2096, 6.1572], [2.0524, 10.262, 4.1048], [0.0, 8.2096, 8.2096], [0.0, 10.262, 10.262], [2.0524, 8.2096, 10.262], [2.0524, 10.262, 8.2096], [4.1048, 0.0, 0.0], [4.1048, 2.0524, 2.0524], [6.1572, 0.0, 2.0524], [6.1572, 2.0524, 0.0], [4.1048, 0.0, 4.1048], [4.1048, 2.0524, 6.1572], [6.1572, 0.0, 6.1572], [6.1572, 2.0524, 4.1048], [4.1048, 0.0, 8.2096], [4.1048, 2.0524, 10.262], [6.1572, 0.0, 10.262], [6.1572, 2.0524, 8.2096], [4.1048, 4.1048, 0.0], [4.1048, 6.1572, 2.0524], [6.1572, 4.1048, 2.0524], [6.1572, 6.1572, 0.0], [4.1048, 4.1048, 4.1048], [4.1048, 6.1572, 6.1572], [6.1572, 4.1048, 6.1572], [6.1572, 6.1572, 4.1048], [4.1048, 4.1048, 8.2096], [4.1048, 6.1572, 10.262], [6.1572, 4.1048, 10.262], [6.1572, 6.1572, 8.2096], [4.1048, 8.2096, 0.0], [4.1048, 10.262, 2.0524], [6.1572, 8.2096, 2.0524], [6.1572, 10.262, 0.0], [4.1048, 8.2096, 4.1048], [4.1048, 10.262, 6.1572], [6.1572, 8.2096, 6.1572], [6.1572, 10.262, 4.1048], [4.1048, 8.2096, 8.2096], [4.1048, 10.262, 10.262], [6.1572, 8.2096, 10.262], [6.1572, 10.262, 8.2096], [8.2096, 0.0, 0.0], [8.2096, 2.0524, 2.0524], [10.262, 0.0, 2.0524], [10.262, 2.0524, 0.0], [8.2096, 0.0, 4.1048], [8.2096, 2.0524, 6.1572], [10.262, 0.0, 6.1572], [10.262, 2.0524, 4.1048], [8.2096, 0.0, 8.2096], [8.2096, 2.0524, 10.262], [10.262, 0.0, 10.262], [10.262, 2.0524, 8.2096], [8.2096, 4.1048, 0.0], [8.2096, 6.1572, 2.0524], [10.262, 4.1048, 2.0524], [10.262, 6.1572, 0.0], [8.2096, 4.1048, 4.1048], [8.2096, 6.1572, 6.1572], [10.262, 4.1048, 6.1572], [10.262, 6.1572, 4.1048], [8.2096, 4.1048, 8.2096], [8.2096, 6.1572, 10.262], [10.262, 4.1048, 10.262], [10.262, 6.1572, 8.2096], [8.2096, 8.2096, 0.0], [8.2096, 10.262, 2.0524], [10.262, 8.2096, 2.0524], [10.262, 10.262, 0.0], [8.2096, 8.2096, 4.1048], [8.2096, 10.262, 6.1572], [10.262, 8.2096, 6.1572], [10.262, 10.262, 4.1048], [8.2096, 8.2096, 8.2096], [8.2096, 10.262, 10.262], [10.262, 8.2096, 10.262], [10.262, 10.262, 8.2096]]}}, {"cell": "grain with one Cu", "site": "in place of one Ag, 12 neighbours at 2.86 Å and the next at 4.11", "energy_from_the_grain_eV": 0.0, "k_mesh": [6, 6, 6], "energy_eV": -820252.375045415, "stress_GPa": [[0.3265, -0.0, 0.0], [-0.0, 0.3265, -0.0], [0.0, -0.0, 0.3265]], "total_site_moment_bohr_magnetons": 0.0, "start_made_by": "relaxation in the learned potential PET-OMat", "start_angstrom": {"symbols": ["Cu", "Ag", "Ag", "Ag", "Ag", "Ag", "Ag", "Ag", "Ag", "Ag", "Ag", "Ag", "Ag", "Ag", "Ag", "Ag", "Ag", "Ag", "Ag", "Ag", "Ag", "Ag", "Ag", "Ag", "Ag", "Ag", "Ag", "Ag", "Ag", "Ag", "Ag", "Ag", "Ag", "Ag", "Ag", "Ag", "Ag", "Ag", "Ag", "Ag", "Ag", "Ag", "Ag", "Ag", "Ag", "Ag", "Ag", "Ag", "Ag", "Ag", "Ag", "Ag", "Ag", "Ag", "Ag", "Ag", "Ag", "Ag", "Ag", "Ag", "Ag", "Ag", "Ag", "Ag", "Ag", "Ag", "Ag", "Ag", "Ag", "Ag", "Ag", "Ag", "Ag", "Ag", "Ag", "Ag", "Ag", "Ag", "Ag", "Ag", "Ag", "Ag", "Ag", "Ag", "Ag", "Ag", "Ag", "Ag", "Ag", "Ag", "Ag", "Ag", "Ag", "Ag", "Ag", "Ag", "Ag", "Ag", "Ag", "Ag", "Ag", "Ag", "Ag", "Ag", "Ag", "Ag", "Ag", "Ag"], "cell": [[12.3144, 0.0, 0.0], [0.0, 12.3144, 0.0], [0.0, 0.0, 12.3144]], "positions": [[0.001142, 0.002503, 0.005775], [0.001142, 2.022512, 2.025784], [2.021151, 0.002503, 2.025784], [2.021151, 2.022512, 0.005775], [0.001142, 0.002503, 4.11486], [0.001142, 2.055443, 6.162975], [2.054082, 0.002503, 6.162975], [2.048453, 2.049814, 4.102081], [0.001142, 0.002503, 8.21109], [0.001142, 2.022512, 10.300166], [2.021151, 0.002503, 10.300166], [2.048453, 2.049814, 8.223869], [0.001142, 4.111588, 0.005775], [0.001142, 6.159703, 2.058715], [2.048453, 4.09881, 2.053086], [2.054082, 6.159703, 0.005775], [0.001142, 4.098555, 4.101827], [0.001142, 6.159703, 6.162975], [2.051063, 4.10463, 6.162975], [2.051063, 6.159703, 4.107901], [0.001142, 4.098555, 8.224123], [0.001142, 6.159703, 10.267235], [2.048453, 4.09881, 10.272864], [2.051063, 6.159703, 8.218049], [0.001142, 8.207818, 0.005775], [0.001142, 10.296894, 2.025784], [2.048453, 8.220597, 2.053086], [2.021151, 10.296894, 0.005775], [0.001142, 8.220851, 4.101827], [0.001142, 10.263963, 6.162975], [2.051063, 8.214777, 6.162975], [2.048453, 10.269592, 4.102081], [0.001142, 8.220851, 8.224123], [0.001142, 10.296894, 10.300166], [2.048453, 8.220597, 10.272864], [2.048453, 10.269592, 8.223869], [4.110226, 0.002503, 0.005775], [4.097448, 2.049814, 2.053086], [6.158342, 0.002503, 2.058715], [6.158342, 2.055443, 0.005775], [4.097193, 0.002503, 4.101827], [4.103268, 2.052424, 6.162975], [6.158342, 0.002503, 6.162975], [6.158342, 2.052424, 4.107901], [4.097193, 0.002503, 8.224123], [4.097448, 2.049814, 10.272864], [6.158342, 0.002503, 10.267235], [6.158342, 2.052424, 8.218049], [4.097193, 4.098555, 0.005775], [4.103268, 6.159703, 2.055696], [6.158342, 4.10463, 2.055696], [6.158342, 6.159703, 0.005775], [4.103374, 4.104735, 4.108007], [4.104092, 6.159703, 6.162975], [6.158342, 4.105454, 6.162975], [6.158342, 6.159703, 4.108726], [4.103374, 4.104735, 8.217943], [4.103268, 6.159703, 10.270254], [6.158342, 4.10463, 10.270254], [6.158342, 6.159703, 8.217224], [4.097193, 8.220851, 0.005775], [4.097448, 10.269592, 2.053086], [6.158342, 8.214777, 2.055696], [6.158342, 10.263963, 0.005775], [4.103374, 8.214671, 4.108007], [4.103268, 10.266982, 6.162975], [6.158342, 8.213952, 6.162975], [6.158342, 10.266982, 4.107901], [4.103374, 8.214671, 8.217943], [4.097448, 10.269592, 10.272864], [6.158342, 8.214777, 10.270254], [6.158342, 10.266982, 8.218049], [8.206457, 0.002503, 0.005775], [8.219235, 2.049814, 2.053086], [10.295532, 0.002503, 2.025784], [10.295532, 2.022512, 0.005775], [8.21949, 0.002503, 4.101827], [8.213415, 2.052424, 6.162975], [10.262601, 0.002503, 6.162975], [10.26823, 2.049814, 4.102081], [8.21949, 0.002503, 8.224123], [8.219235, 2.049814, 10.272864], [10.295532, 0.002503, 10.300166], [10.26823, 2.049814, 8.223869], [8.21949, 4.098555, 0.005775], [8.213415, 6.159703, 2.055696], [10.26823, 4.09881, 2.053086], [10.262601, 6.159703, 0.005775], [8.213309, 4.104735, 4.108007], [8.212591, 6.159703, 6.162975], [10.26562, 4.10463, 6.162975], [10.26562, 6.159703, 4.107901], [8.213309, 4.104735, 8.217943], [8.213415, 6.159703, 10.270254], [10.26823, 4.09881, 10.272864], [10.26562, 6.159703, 8.218049], [8.21949, 8.220851, 0.005775], [8.219235, 10.269592, 2.053086], [10.26823, 8.220597, 2.053086], [10.295532, 10.296894, 0.005775], [8.213309, 8.214671, 4.108007], [8.213415, 10.266982, 6.162975], [10.26562, 8.214777, 6.162975], [10.26823, 10.269592, 4.102081], [8.213309, 8.214671, 8.217943], [8.219235, 10.269592, 10.272864], [10.26823, 8.220597, 10.272864], [10.26823, 10.269592, 8.223869]]}, "relaxed_by_dft_angstrom": {"symbols": ["Cu", "Ag", "Ag", "Ag", "Ag", "Ag", "Ag", "Ag", "Ag", "Ag", "Ag", "Ag", "Ag", "Ag", "Ag", "Ag", "Ag", "Ag", "Ag", "Ag", "Ag", "Ag", "Ag", "Ag", "Ag", "Ag", "Ag", "Ag", "Ag", "Ag", "Ag", "Ag", "Ag", "Ag", "Ag", "Ag", "Ag", "Ag", "Ag", "Ag", "Ag", "Ag", "Ag", "Ag", "Ag", "Ag", "Ag", "Ag", "Ag", "Ag", "Ag", "Ag", "Ag", "Ag", "Ag", "Ag", "Ag", "Ag", "Ag", "Ag", "Ag", "Ag", "Ag", "Ag", "Ag", "Ag", "Ag", "Ag", "Ag", "Ag", "Ag", "Ag", "Ag", "Ag", "Ag", "Ag", "Ag", "Ag", "Ag", "Ag", "Ag", "Ag", "Ag", "Ag", "Ag", "Ag", "Ag", "Ag", "Ag", "Ag", "Ag", "Ag", "Ag", "Ag", "Ag", "Ag", "Ag", "Ag", "Ag", "Ag", "Ag", "Ag", "Ag", "Ag", "Ag", "Ag", "Ag", "Ag"], "cell": [[12.3144, 0.0, 0.0], [0.0, 12.3144, 0.0], [0.0, 0.0, 12.3144]], "positions": [[0.001142, 0.002503, 0.005775], [0.001142, 2.022512, 2.025784], [2.021151, 0.002503, 2.025784], [2.021151, 2.022512, 0.005775], [0.001142, 0.002503, 4.11486], [0.001142, 2.055443, 6.162975], [2.054082, 0.002503, 6.162975], [2.048453, 2.049814, 4.102081], [0.001142, 0.002503, 8.21109], [0.001142, 2.022512, 10.300166], [2.021151, 0.002503, 10.300166], [2.048453, 2.049814, 8.223869], [0.001142, 4.111588, 0.005775], [0.001142, 6.159703, 2.058715], [2.048453, 4.098809, 2.053086], [2.054082, 6.159703, 0.005775], [0.001142, 4.098555, 4.101827], [0.001142, 6.159703, 6.162975], [2.051063, 4.104629, 6.162975], [2.051063, 6.159703, 4.107901], [0.001142, 4.098555, 8.224123], [0.001142, 6.159703, 10.267235], [2.048453, 4.098809, 10.272864], [2.051063, 6.159703, 8.218049], [0.001142, 8.207818, 0.005775], [0.001142, 10.296894, 2.025784], [2.048453, 8.220597, 2.053086], [2.021151, 10.296894, 0.005775], [0.001142, 8.220851, 4.101827], [0.001142, 10.263963, 6.162975], [2.051063, 8.214777, 6.162975], [2.048453, 10.269592, 4.102081], [0.001142, 8.220851, 8.224123], [0.001142, 10.296894, 10.300166], [2.048453, 8.220597, 10.272864], [2.048453, 10.269592, 8.223869], [4.110227, 0.002503, 0.005775], [4.097448, 2.049814, 2.053086], [6.158342, 0.002503, 2.058715], [6.158342, 2.055443, 0.005775], [4.097193, 0.002503, 4.101827], [4.103268, 2.052424, 6.162975], [6.158342, 0.002503, 6.162975], [6.158342, 2.052424, 4.107901], [4.097193, 0.002503, 8.224123], [4.097448, 2.049814, 10.272864], [6.158342, 0.002503, 10.267235], [6.158342, 2.052424, 8.218049], [4.097193, 4.098555, 0.005775], [4.103268, 6.159703, 2.055696], [6.158342, 4.104629, 2.055696], [6.158342, 6.159703, 0.005775], [4.103374, 4.104735, 4.108007], [4.104092, 6.159703, 6.162975], [6.158342, 4.105454, 6.162975], [6.158342, 6.159703, 4.108726], [4.103374, 4.104735, 8.217943], [4.103268, 6.159703, 10.270254], [6.158342, 4.104629, 10.270254], [6.158342, 6.159703, 8.217224], [4.097193, 8.220851, 0.005775], [4.097448, 10.269592, 2.053086], [6.158342, 8.214777, 2.055696], [6.158342, 10.263963, 0.005775], [4.103374, 8.214671, 4.108007], [4.103268, 10.266982, 6.162975], [6.158342, 8.213952, 6.162975], [6.158342, 10.266982, 4.107901], [4.103374, 8.214671, 8.217943], [4.097448, 10.269592, 10.272864], [6.158342, 8.214777, 10.270254], [6.158342, 10.266982, 8.218049], [8.206457, 0.002503, 0.005775], [8.219235, 2.049814, 2.053086], [10.295532, 0.002503, 2.025784], [10.295532, 2.022512, 0.005775], [8.21949, 0.002503, 4.101827], [8.213415, 2.052424, 6.162975], [10.262601, 0.002503, 6.162975], [10.26823, 2.049814, 4.102081], [8.21949, 0.002503, 8.224123], [8.219235, 2.049814, 10.272864], [10.295532, 0.002503, 10.300166], [10.26823, 2.049814, 8.223869], [8.21949, 4.098555, 0.005775], [8.213415, 6.159703, 2.055696], [10.26823, 4.098809, 2.053086], [10.262601, 6.159703, 0.005775], [8.21331, 4.104735, 4.108007], [8.212591, 6.159703, 6.162975], [10.26562, 4.104629, 6.162975], [10.26562, 6.159703, 4.107901], [8.21331, 4.104735, 8.217943], [8.213415, 6.159703, 10.270254], [10.26823, 4.098809, 10.272864], [10.26562, 6.159703, 8.218049], [8.21949, 8.220851, 0.005775], [8.219235, 10.269592, 2.053086], [10.26823, 8.220597, 2.053086], [10.295532, 10.296894, 0.005775], [8.21331, 8.214671, 4.108007], [8.213415, 10.266982, 6.162975], [10.26562, 8.214777, 6.162975], [10.26823, 10.269592, 4.102081], [8.21331, 8.214671, 8.217943], [8.219235, 10.269592, 10.272864], [10.26823, 8.220597, 10.272864], [10.26823, 10.269592, 8.223869]]}}, {"cell": "close-packed stack, pure, with no fault", "dft_version": "0.2.0", "k_mesh": [15, 15, 5], "energy_eV": -182494.56517566176, "stress_GPa": [[0.1023, 0.0, 0.0], [0.0, 0.1023, 0.0], [0.0, 0.0, -0.0302]], "total_site_moment_bohr_magnetons": 0.0, "start_made_by": "the ideal lattice", "start_angstrom": {"symbols": ["Ag", "Ag", "Ag", "Ag", "Ag", "Ag", "Ag", "Ag", "Ag", "Ag", "Ag", "Ag", "Ag", "Ag", "Ag", "Ag", "Ag", "Ag", "Ag", "Ag", "Ag", "Ag", "Ag", "Ag"], "cell": [[5.805347, -0.0, 0.0], [2.902673, 5.027578, 0.0], [0.0, 0.0, 14.220137]], "positions": [[0.0, 0.0, 0.0], [1.451337, 2.513789, 0.0], [2.902673, -0.0, 0.0], [4.35401, 2.513789, 0.0], [1.451337, 0.83793, 2.370023], [2.902673, 3.351718, 2.370023], [4.35401, 0.83793, 2.370023], [5.805347, 3.351718, 2.370023], [2.902673, 1.675859, 4.740046], [4.35401, 4.189648, 4.740046], [5.805347, 1.675859, 4.740046], [7.256683, 4.189648, 4.740046], [4.35401, 2.513789, 7.110069], [2.902673, 0.0, 7.110069], [1.451337, 2.513789, 7.110069], [-0.0, 0.0, 7.110069], [5.805347, 3.351718, 9.480091], [4.35401, 0.83793, 9.480091], [2.902673, 3.351718, 9.480091], [1.451337, 0.83793, 9.480091], [7.256683, 4.189648, 11.850114], [5.805347, 1.675859, 11.850114], [4.35401, 4.189648, 11.850114], [2.902673, 1.675859, 11.850114]]}, "relaxed_by_dft_angstrom": {"symbols": ["Ag", "Ag", "Ag", "Ag", "Ag", "Ag", "Ag", "Ag", "Ag", "Ag", "Ag", "Ag", "Ag", "Ag", "Ag", "Ag", "Ag", "Ag", "Ag", "Ag", "Ag", "Ag", "Ag", "Ag"], "cell": [[5.805347, 0.0, 0.0], [2.902673, 5.027578, 0.0], [0.0, 0.0, 14.220137]], "positions": [[-0.0, -0.0, 0.0], [1.451336, 2.513789, 0.0], [2.902674, -0.0, 0.0], [4.35401, 2.513789, 0.0], [1.451337, 0.837929, 2.370023], [2.902673, 3.351718, 2.370023], [4.35401, 0.837929, 2.370023], [5.805347, 3.351718, 2.370023], [2.902673, 1.675859, 4.740046], [4.35401, 4.189648, 4.740046], [5.805347, 1.675859, 4.740046], [7.256683, 4.189648, 4.740046], [4.35401, 2.513789, 7.110069], [2.902674, -0.0, 7.110069], [1.451336, 2.513789, 7.110069], [-0.0, -0.0, 7.110069], [5.805347, 3.351718, 9.480091], [4.35401, 0.837929, 9.480091], [2.902673, 3.351718, 9.480091], [1.451337, 0.837929, 9.480091], [7.256683, 4.189648, 11.850114], [5.805347, 1.675859, 11.850114], [4.35401, 4.189648, 11.850114], [2.902673, 1.675859, 11.850114]]}}, {"cell": "close-packed stack, pure, with a fault", "dft_version": "0.2.0", "k_mesh": [15, 15, 5], "energy_eV": -182494.53199913597, "stress_GPa": [[0.1084, -0.0008, 0.0215], [-0.0008, 0.1075, -0.0124], [0.0215, -0.0124, -0.2204]], "total_site_moment_bohr_magnetons": 0.0, "start_made_by": "the ideal lattice", "start_angstrom": {"symbols": ["Ag", "Ag", "Ag", "Ag", "Ag", "Ag", "Ag", "Ag", "Ag", "Ag", "Ag", "Ag", "Ag", "Ag", "Ag", "Ag", "Ag", "Ag", "Ag", "Ag", "Ag", "Ag", "Ag", "Ag"], "cell": [[5.805347, -0.0, 0.0], [2.902673, 5.027578, 0.0], [-1.451337, 0.83793, 14.220137]], "positions": [[0.0, 0.0, 0.0], [1.451337, 2.513789, 0.0], [2.902673, -0.0, 0.0], [4.35401, 2.513789, 0.0], [1.451337, 0.83793, 2.370023], [2.902673, 3.351718, 2.370023], [4.35401, 0.83793, 2.370023], [5.805347, 3.351718, 2.370023], [2.902673, 1.675859, 4.740046], [4.35401, 4.189648, 4.740046], [5.805347, 1.675859, 4.740046], [7.256683, 4.189648, 4.740046], [4.35401, 2.513789, 7.110069], [5.805347, 5.027578, 7.110069], [1.451337, 2.513789, 7.110069], [2.902673, 5.027578, 7.110069], [5.805347, 3.351718, 9.480091], [4.35401, 0.83793, 9.480091], [2.902673, 3.351718, 9.480091], [1.451337, 0.83793, 9.480091], [1.451337, 4.189648, 11.850114], [0.0, 1.675859, 11.850114], [4.35401, 4.189648, 11.850114], [2.902673, 1.675859, 11.850114]]}, "relaxed_by_dft_angstrom": {"symbols": ["Ag", "Ag", "Ag", "Ag", "Ag", "Ag", "Ag", "Ag", "Ag", "Ag", "Ag", "Ag", "Ag", "Ag", "Ag", "Ag", "Ag", "Ag", "Ag", "Ag", "Ag", "Ag", "Ag", "Ag"], "cell": [[5.805347, 0.0, 0.0], [2.902673, 5.027578, 0.0], [-1.451337, 0.83793, 14.220137]], "positions": [[-0.00011, 6.3e-05, 0.003446], [1.451227, 2.513852, 0.003446], [2.902564, 6.3e-05, 0.003446], [4.3539, 2.513852, 0.003446], [1.451288, 0.837958, 2.375123], [2.902624, 3.351747, 2.375123], [4.353961, 0.837958, 2.375123], [5.805298, 3.351747, 2.375123], [2.902654, 1.67587, 4.741737], [4.353991, 4.189659, 4.741737], [5.805328, 1.67587, 4.741737], [7.256664, 4.189659, 4.741737], [4.354029, 2.513778, 7.108378], [5.805366, 5.027567, 7.108378], [1.451356, 2.513778, 7.108378], [2.902692, 5.027567, 7.108378], [5.805396, 3.35169, 9.474992], [4.354059, 0.837901, 9.474992], [2.902722, 3.35169, 9.474992], [1.451386, 0.837901, 9.474992], [1.451446, 4.189585, 11.846668], [0.00011, 1.675796, 11.846668], [4.35412, 4.189585, 11.846668], [2.902783, 1.675796, 11.846668]]}}, {"cell": "close-packed stack, one Cu, with no fault", "k_mesh": [15, 15, 5], "energy_eV": -181521.4294445076, "stress_GPa": [[0.0369, 0.0, -0.0], [0.0, 0.0369, -0.0], [-0.0, -0.0, 0.0215]], "total_site_moment_bohr_magnetons": 0.0, "start_made_by": "the ideal lattice", "start_angstrom": {"symbols": ["Cu", "Ag", "Ag", "Ag", "Ag", "Ag", "Ag", "Ag", "Ag", "Ag", "Ag", "Ag", "Ag", "Ag", "Ag", "Ag", "Ag", "Ag", "Ag", "Ag", "Ag", "Ag", "Ag", "Ag"], "cell": [[5.779891, 0.0, -0.0], [2.889945, 5.005532, -0.0], [0.0, 0.0, 14.157783]], "positions": [[0.0, 0.0, 0.0], [1.444973, 2.502766, -0.0], [2.889945, 0.0, -0.0], [4.334918, 2.502766, -0.0], [1.444973, 0.834255, 2.359631], [2.889945, 3.337022, 2.359631], [4.334918, 0.834255, 2.359631], [5.779891, 3.337022, 2.359631], [2.889945, 1.668511, 4.719261], [4.334918, 4.171277, 4.719261], [5.779891, 1.668511, 4.719261], [7.224864, 4.171277, 4.719261], [4.334918, 2.502766, 7.078892], [2.889945, 0.0, 7.078892], [1.444973, 2.502766, 7.078892], [-0.0, 0.0, 7.078892], [5.779891, 3.337022, 9.438522], [4.334918, 0.834255, 9.438522], [2.889945, 3.337022, 9.438522], [1.444973, 0.834255, 9.438522], [7.224864, 4.171277, 11.798153], [5.779891, 1.668511, 11.798153], [4.334918, 4.171277, 11.798153], [2.889945, 1.668511, 11.798153]]}, "relaxed_by_dft_angstrom": {"symbols": ["Cu", "Ag", "Ag", "Ag", "Ag", "Ag", "Ag", "Ag", "Ag", "Ag", "Ag", "Ag", "Ag", "Ag", "Ag", "Ag", "Ag", "Ag", "Ag", "Ag", "Ag", "Ag", "Ag", "Ag"], "cell": [[5.779891, 0.0, 0.0], [2.889945, 5.005532, 0.0], [0.0, 0.0, 14.157783]], "positions": [[0.0, 0.0, 0.0], [1.444973, 2.502766, 0.0], [2.889946, 0.0, 0.0], [4.334918, 2.502766, 0.0], [1.427606, 0.824229, 2.304499], [2.889945, 3.357075, 2.304499], [4.352285, 0.824229, 2.304499], [5.779891, 3.337021, 2.360341], [2.889945, 1.668511, 4.682414], [4.332093, 4.172908, 4.705393], [5.779891, 1.665249, 4.705393], [7.227688, 4.172908, 4.705393], [4.334918, 2.502766, 7.078892], [2.889946, 0.0, 7.078892], [1.444973, 2.502766, 7.078892], [0.0, 0.0, 7.078892], [5.779891, 3.337021, 9.47537], [4.337743, 0.832625, 9.45239], [2.889945, 3.340283, 9.45239], [1.442148, 0.832625, 9.45239], [7.24223, 4.181303, 11.853284], [5.779891, 1.648458, 11.853284], [4.317551, 4.181303, 11.853284], [2.889945, 1.668511, 11.797443]]}}, {"cell": "close-packed stack, one Cu in layer 1 from a fault", "k_mesh": [15, 15, 5], "energy_eV": -181521.39076529653, "stress_GPa": [[0.0439, -0.0006, 0.0221], [-0.0006, 0.0433, -0.0128], [0.0221, -0.0128, -0.179]], "total_site_moment_bohr_magnetons": 0.0, "start_made_by": "the ideal lattice", "start_angstrom": {"symbols": ["Cu", "Ag", "Ag", "Ag", "Ag", "Ag", "Ag", "Ag", "Ag", "Ag", "Ag", "Ag", "Ag", "Ag", "Ag", "Ag", "Ag", "Ag", "Ag", "Ag", "Ag", "Ag", "Ag", "Ag"], "cell": [[5.779891, 0.0, -0.0], [2.889945, 5.005532, -0.0], [-1.444973, 0.834255, 14.157783]], "positions": [[0.0, 0.0, 0.0], [1.444973, 2.502766, -0.0], [2.889945, 0.0, -0.0], [4.334918, 2.502766, -0.0], [1.444973, 0.834255, 2.359631], [2.889945, 3.337022, 2.359631], [4.334918, 0.834255, 2.359631], [5.779891, 3.337022, 2.359631], [2.889945, 1.668511, 4.719261], [4.334918, 4.171277, 4.719261], [5.779891, 1.668511, 4.719261], [7.224864, 4.171277, 4.719261], [4.334918, 2.502766, 7.078892], [5.779891, 5.005532, 7.078892], [1.444973, 2.502766, 7.078892], [2.889945, 5.005532, 7.078892], [5.779891, 3.337022, 9.438522], [4.334918, 0.834255, 9.438522], [2.889945, 3.337022, 9.438522], [1.444973, 0.834255, 9.438522], [1.444973, 4.171277, 11.798153], [-0.0, 1.668511, 11.798153], [4.334918, 4.171277, 11.798153], [2.889945, 1.668511, 11.798153]]}, "relaxed_by_dft_angstrom": {"symbols": ["Cu", "Ag", "Ag", "Ag", "Ag", "Ag", "Ag", "Ag", "Ag", "Ag", "Ag", "Ag", "Ag", "Ag", "Ag", "Ag", "Ag", "Ag", "Ag", "Ag", "Ag", "Ag", "Ag", "Ag"], "cell": [[5.779891, 0.0, 0.0], [2.889945, 5.005532, 0.0], [-1.444973, 0.834255, 14.157783]], "positions": [[7e-06, -4e-06, 0.002098], [1.438234, 2.506657, 0.003254], [2.889717, -0.007567, 0.003387], [4.341358, 2.506748, 0.003387], [1.427349, 0.824246, 2.307755], [2.889802, 3.357288, 2.307755], [4.352244, 0.824253, 2.307832], [5.779683, 3.337141, 2.36832], [2.889938, 1.668515, 4.680811], [4.331169, 4.173441, 4.708382], [5.779733, 1.664181, 4.707628], [7.228535, 4.173579, 4.707628], [4.333369, 2.501686, 7.075932], [5.780052, 5.007414, 7.075932], [1.446622, 2.501814, 7.073305], [2.889877, 5.005571, 7.08414], [5.784371, 3.334435, 9.451046], [4.33439, 0.83456, 9.455233], [2.885389, 3.333723, 9.453461], [1.445551, 0.839851, 9.453461], [1.445208, 4.189662, 11.851057], [-0.015805, 1.659114, 11.851057], [4.335299, 4.171057, 11.793086], [2.906379, 1.659023, 11.851886]]}}, {"cell": "close-packed stack, one Cu in layer 2 from a fault", "k_mesh": [15, 15, 5], "energy_eV": -181521.39486936873, "stress_GPa": [[0.0441, -0.0003, 0.0225], [-0.0003, 0.0437, -0.013], [0.0225, -0.013, -0.175]], "total_site_moment_bohr_magnetons": 0.0, "start_made_by": "the ideal lattice", "start_angstrom": {"symbols": ["Ag", "Ag", "Ag", "Ag", "Cu", "Ag", "Ag", "Ag", "Ag", "Ag", "Ag", "Ag", "Ag", "Ag", "Ag", "Ag", "Ag", "Ag", "Ag", "Ag", "Ag", "Ag", "Ag", "Ag"], "cell": [[5.779891, 0.0, -0.0], [2.889945, 5.005532, -0.0], [-1.444973, 0.834255, 14.157783]], "positions": [[0.0, 0.0, 0.0], [1.444973, 2.502766, -0.0], [2.889945, 0.0, -0.0], [4.334918, 2.502766, -0.0], [1.444973, 0.834255, 2.359631], [2.889945, 3.337022, 2.359631], [4.334918, 0.834255, 2.359631], [5.779891, 3.337022, 2.359631], [2.889945, 1.668511, 4.719261], [4.334918, 4.171277, 4.719261], [5.779891, 1.668511, 4.719261], [7.224864, 4.171277, 4.719261], [4.334918, 2.502766, 7.078892], [5.779891, 5.005532, 7.078892], [1.444973, 2.502766, 7.078892], [2.889945, 5.005532, 7.078892], [5.779891, 3.337022, 9.438522], [4.334918, 0.834255, 9.438522], [2.889945, 3.337022, 9.438522], [1.444973, 0.834255, 9.438522], [1.444973, 4.171277, 11.798153], [-0.0, 1.668511, 11.798153], [4.334918, 4.171277, 11.798153], [2.889945, 1.668511, 11.798153]]}, "relaxed_by_dft_angstrom": {"symbols": ["Ag", "Ag", "Ag", "Ag", "Cu", "Ag", "Ag", "Ag", "Ag", "Ag", "Ag", "Ag", "Ag", "Ag", "Ag", "Ag", "Ag", "Ag", "Ag", "Ag", "Ag", "Ag", "Ag", "Ag"], "cell": [[5.779891, 0.0, 0.0], [2.889945, 5.005532, 0.0], [-1.444973, 0.834255, 14.157783]], "positions": [[0.016218, 0.009466, 0.058245], [1.444884, 2.483988, 0.058245], [2.873335, 0.00959, 0.057917], [4.334451, 2.503036, 0.004136], [1.445007, 0.834236, 2.362153], [2.889515, 3.33727, 2.364154], [4.334824, 0.83391, 2.364111], [5.780143, 3.337276, 2.364111], [2.87233, 1.658455, 4.665656], [4.334819, 4.19156, 4.665656], [5.797424, 1.658388, 4.665883], [7.224879, 4.171268, 4.722204], [4.334784, 2.502844, 7.039253], [5.776455, 5.007515, 7.063736], [1.4452, 2.498938, 7.064459], [2.893374, 5.007249, 7.064459], [5.778507, 3.335984, 9.431505], [4.335125, 0.835973, 9.431505], [2.891468, 3.336142, 9.433791], [1.444925, 0.834283, 9.439243], [1.441183, 4.173465, 11.812613], [-0.000339, 1.668706, 11.815384], [4.339239, 4.172875, 11.814707], [2.890721, 1.663969, 11.814707]]}}, {"cell": "close-packed stack, one Cu in layer 3 from a fault", "k_mesh": [15, 15, 5], "energy_eV": -181521.3988710764, "stress_GPa": [[0.0437, -0.0005, 0.0225], [-0.0005, 0.0431, -0.013], [0.0225, -0.013, -0.1624]], "total_site_moment_bohr_magnetons": 0.0, "start_made_by": "the ideal lattice", "start_angstrom": {"symbols": ["Ag", "Ag", "Ag", "Ag", "Ag", "Ag", "Ag", "Ag", "Cu", "Ag", "Ag", "Ag", "Ag", "Ag", "Ag", "Ag", "Ag", "Ag", "Ag", "Ag", "Ag", "Ag", "Ag", "Ag"], "cell": [[5.779891, 0.0, -0.0], [2.889945, 5.005532, -0.0], [-1.444973, 0.834255, 14.157783]], "positions": [[0.0, 0.0, 0.0], [1.444973, 2.502766, -0.0], [2.889945, 0.0, -0.0], [4.334918, 2.502766, -0.0], [1.444973, 0.834255, 2.359631], [2.889945, 3.337022, 2.359631], [4.334918, 0.834255, 2.359631], [5.779891, 3.337022, 2.359631], [2.889945, 1.668511, 4.719261], [4.334918, 4.171277, 4.719261], [5.779891, 1.668511, 4.719261], [7.224864, 4.171277, 4.719261], [4.334918, 2.502766, 7.078892], [5.779891, 5.005532, 7.078892], [1.444973, 2.502766, 7.078892], [2.889945, 5.005532, 7.078892], [5.779891, 3.337022, 9.438522], [4.334918, 0.834255, 9.438522], [2.889945, 3.337022, 9.438522], [1.444973, 0.834255, 9.438522], [1.444973, 4.171277, 11.798153], [-0.0, 1.668511, 11.798153], [4.334918, 4.171277, 11.798153], [2.889945, 1.668511, 11.798153]]}, "relaxed_by_dft_angstrom": {"symbols": ["Ag", "Ag", "Ag", "Ag", "Ag", "Ag", "Ag", "Ag", "Cu", "Ag", "Ag", "Ag", "Ag", "Ag", "Ag", "Ag", "Ag", "Ag", "Ag", "Ag", "Ag", "Ag", "Ag", "Ag"], "cell": [[5.779891, 0.0, 0.0], [2.889945, 5.005532, 0.0], [-1.444973, 0.834255, 14.157783]], "positions": [[0.000208, -0.00012, 0.041161], [1.447734, 2.501172, 0.016247], [2.889168, 0.003225, 0.016854], [4.331737, 2.501827, 0.016854], [1.462413, 0.844404, 2.419389], [2.889876, 3.316844, 2.419389], [4.317282, 0.844438, 2.41922], [5.779837, 3.337053, 2.36283], [2.889969, 1.668497, 4.721008], [4.334941, 4.171263, 4.72066], [5.779953, 1.668507, 4.720547], [7.224898, 4.171224, 4.720547], [4.317334, 2.492613, 7.022167], [5.779891, 5.025837, 7.022167], [1.462475, 2.492661, 7.022583], [2.889927, 5.005543, 7.078452], [5.77999, 3.336964, 9.395719], [4.331591, 0.836176, 9.420716], [2.889923, 3.333044, 9.420614], [1.448406, 0.836263, 9.420614], [1.443944, 4.171974, 11.79385], [-0.001118, 1.669053, 11.79385], [4.336441, 4.170397, 11.791076], [2.891651, 1.667526, 11.801324]]}}], "run_times": ["r²SCAN equation of state in the DFT code (1 atoms): 14 s on 16 vCPUs (Intel Xeon).", "vibrations with the learned potential PET-OMat (108 atoms): 63 s on 16 vCPUs (Intel Xeon).", "search for sites, and vibrations, with the learned potential PET-OMat (108 atoms): 102 s on 16 vCPUs (AMD EPYC).", "r²SCAN relaxation, 4 runs (24 to 108 atoms): 33 to 145 s each on 16 vCPUs (AMD EPYC).", "r²SCAN relaxation, 4 runs (24 atoms): 87 to 402 s each on 60 vCPUs (AMD EPYC).", "search for states of lower symmetry with the learned potential PET-OMat (24 atoms): 17 s on 16 vCPUs (AMD EPYC)."]}